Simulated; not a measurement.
{"formula": "CeNiZn", "space_group": "P-62m", "property": "relaxed structure and formation energy", "method": {"name": "r²SCAN", "program": "dft", "known_error": "On alloys and other crystals with few anions or none in our tests, it missed measured formation enthalpies by 0.05 eV per atom and volumes by 1.5% on average."}, "notes": ["A learned potential took the relaxation's first steps, and DFT finished it. No distortion of lower symmetry was looked for, except any that an order of spins or orbitals brings, so the crystal may be unstable against one.", "The hull is built from a list of measured and predicted phases of these elements, in the same method. Most of those were relaxed by a learned potential and then loosely by DFT, which in a few left the potential's cell as it was.", "In our tests the cohesive energies of 22 transition metals missed by 0.4 eV per atom on average, and a compound carries its elements' errors in proportion.", "The states at the Fermi level are averaged over about 0.1 eV.", "A label such as Ni1 counts that element's sites, in the structure's order.", "The formation energy is relative to fcc Ce, ferromagnetic fcc Ni and hcp Zn.", "r²SCAN leaves the 4f electron of trivalent Ce at the Fermi level, which can make an insulator a metal. A partly filled 4f shell has several states in r²SCAN, and a calculation can end in one that is up to 0.1 eV per atom above the lowest.", "The moment on Ce is the spin alone, without the orbital moment, which opposes the spin and is usually larger."], "caution": "Some of these results are doubtful; see the notes after them.", "values": {"formation_energy_eV_per_atom": -0.367, "energy_above_hull_meV_per_atom": 27, "cohesive_energy_eV_per_atom": 3.73, "band_gap_eV": 0.0, "states_at_fermi_level_per_eV_per_atom": 1.06, "unenhanced_sommerfeld_coefficient_mJ_per_K2_per_mol_of_atoms": 2.49, "density_g_per_cm3": 8.12, "volume_Å3_per_atom": 18.01, "magnetic_order": "ferromagnetic", "kind_of_order_is_decided_in_this_method": true, "net_moment_μB_per_formula_unit": 0.44, "dimensions_of_bonding": 3, "is_polar": false, "nearest_neighbours_Å": {"Ni–Zn": 2.51, "Ce–Ni": 2.84}, "neighbours": {"Ce": "5 Ni (4 at 2.84 and 1 at 2.92 Å), 6 Zn (2 at 3.11 and 4 at 3.18 Å) and 4 Ce at 3.64 Å", "Ni1": "6 Zn at 2.51 Å and 3 Ce at 2.92 Å", "Ni2": "3 Zn at 2.75 Å and 6 Ce at 2.84 Å", "Zn": "4 Ni (2 at 2.51 and 2 at 2.75 Å), 2 Zn at 2.82 Å and 6 Ce (2 at 3.11 and 4 at 3.18 Å)"}, "shortest_distances_of_other_pairs_Å": {"Ni–Ni": 3.83}, "lowest_mixture_of_other_formulas": [{"formula": "CeNiZn2", "space_group": "Cmcm", "share_of_atoms": 0.667, "formation_energy_eV_per_atom": -0.398, "structure_is_from": "Alexandria"}, {"formula": "CeNi", "space_group": "Fd-3m", "share_of_atoms": 0.333, "formation_energy_eV_per_atom": -0.386, "structure_is_from": "Alexandria"}], "energy_above_that_mixture_meV_per_atom": 27}, "structure": {"cell": {"a": 6.994, "c": 3.826}, "sites": [["Ce", "3f", 0.4177, 0, 0], ["Ni", "1a", 0, 0, 0], ["Ni", "2d", "1/3", "2/3", 0.5], ["Zn", "3g", 0.7676, 0, 0.5]], "relaxed_in": "r²SCAN", "before_relaxation": {"source": "a calculated one from the Materials Project", "space_group": "P-62m", "cell": {"a": 7.008, "c": 3.822}, "sites": [["Ce", "3f", 0.4171, 0, 0], ["Ni", "1a", 0, 0, 0], ["Ni", "2d", "1/3", "2/3", 0.5], ["Zn", "3g", 0.7673, 0, 0.5]]}}, "notes_on_the_results": {"notes": ["Another structure of this formula, one built by analogy with a form of CePdZn, in space group Pnma, lies 3 meV per atom above the crystal, which counts as a tie, and has nearly the same volume.", "The relaxed crystal is itself among the listed phases, one from the Materials Project, and the Materials Project or the COD lists a sample in its space group.", "DFT often gives a metal weak moments that the real one lacks, so this one's may not be real."]}, "run_times": {"relaxation_and_ground_state": ["r²SCAN single point, 6 runs (9 atoms): from 44 s (360 k-points, light settings) to 6.0 min (360 k-points, spin-polarised, light settings) on 4 vCPUs (AMD EPYC), summing to 15 min.", "r²SCAN single point, 4 runs (18 atoms, 180 k-points, spin-polarised, light settings): 1.9 to 10 min each on 16 vCPUs (AMD EPYC), summing to 18 min.", "r²SCAN relaxation (9 atoms, 270 k-points, spin-polarised, 5 steps): 3.2 min on 16 vCPUs (AMD EPYC).", "r²SCAN single point with band energies (9 atoms, 637 k-points, bands at 144 k-points, spin-polarised): 89 s on 16 vCPUs (AMD EPYC).", "Together these used 7.0 vCPU-hours."]}}